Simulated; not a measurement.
{"formula": "CeCoGeH", "space_group": "P4/nmm", "property": "a calculation that gave no result", "of": {"calculation": "harmonic phonons", "settings": {"functional": "r2SCAN", "listed": true, "wide": true}}, "method": {"name": "harmonic phonons, for the crystal as relaxed in r²SCAN", "program": "dft"}, "notes": ["The remaining notes are on the crystal's structure and ground state.", "r²SCAN leaves the 4f electron of trivalent Ce at the Fermi level, which can make an insulator a metal. A partly filled 4f shell has several states in r²SCAN, and a calculation can end in one that is up to 0.1 eV per atom above the lowest.", "r²SCAN can give a metal moments that are too large, or that the real one lacks, and can choose the wrong order.", "r²SCAN puts the magnetic metals Cr, Fe and Co too low in energy beside many of their compounds, so this crystal's energy above the hull may be too high."], "caution": "Some of these results are doubtful; see the notes after them.", "structure": {"origin_choice": 2, "cell": {"a": 4.034, "c": 7.552}, "sites": [["Ce", "2c", 0.25, 0.25, 0.3263], ["Co", "2a", 0.75, 0.25, 0], ["Ge", "2c", 0.25, 0.25, 0.8325], ["H", "2b", 0.75, 0.25, 0.5]], "relaxed_in": "r²SCAN", "starting_structure": "a measured one from the Crystallography Open Database"}, "ground_state": {"method": "r²SCAN", "program": "dft", "energy_above_hull_meV_per_atom": 2, "magnetic_order": "ferrimagnetic", "kind_of_order_is_decided_in_this_method": false}, "notes_on_the_results": {"notes": ["The spectrum isn't settled, since shifts of the atoms by about 0.003 Å changed the energy or the moments by more than harmonic forces allow.", "The remaining notes are on the crystal's structure and ground state.", "The magnetic order is undecided, since the lowest states are too close to rank with confidence.", "In its magnetic order, a distortion shifts atoms by up to 0.01 Å, which is averaged out in the structure that is given."]}, "run_times": {"this_calculation": ["r²SCAN single point, 17 runs (8 atoms, 864 k-points, spin-polarised): 3.7 to 30 min each on 16 vCPUs, summing to 4.0 h.", "r²SCAN single point, with its SCF unconverged, 2 runs (8 atoms, 864 k-points, spin-polarised): 6.0 to 15 min each on 16 vCPUs.", "Together these used 70 vCPU-hours."]}}